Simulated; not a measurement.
{"material": "amorphous P₀.₉Ga₀.₁O₂.₄ on Ge", "family": "amorphous insulators on silicon, germanium and other cubic channels", "design": {"channel": "Ge", "host": "P", "guest": "Ga", "share": 0.1, "nitrogen": 0}, "what": "one periodic stack of amorphous P₀.₉Ga₀.₁O₂.₄ and Ge(001), with two interfaces", "formula": "Ga4Ge88O112P36", "method": "A stack is periodic, with two abrupt interfaces on Ge(001), and has no native oxide, interlayer, hydrogen or fixed charge. The insulator has just enough extra anions to take the electrons of the faces' cut bonds. The insulator was melted and quenched between the faces by the learned potential PET-MAD, with every mass set to 25 u, under restraints that keep the channel whole, its back bonds free of anions, the anions apart and the film unpolarised. Then r²SCAN relaxed it for up to about eight steps at one k-point, with the channel's inner planes held, and lined up the two sides by the potentials at their atoms. The insulator's edges are medians over 6 cells of the glass alone, which PET-MAD quenched and r²SCAN relaxed. They are from PBE0 with 1/ε∞ of exact exchange, in one snapshot of PET-MAD's zero-point and 300 K vibrations. The channel's edges are HSE06's at r²SCAN's lattice, with the valence edge raised as spin–orbit coupling raises r²SCAN's. The code is our DFT code, but for the channel's lattice and spin–orbit shift and the glass's ε∞, which are VASP's.", "check_against_measurements": {"summary": "This method failed its check, against internal photoemission from one group on 12 channels and photoemission from seven groups on silicon. Between channels, a change in the insulator's conduction edge over the channel's valence edge was 0.68 eV off (root mean square), where 0.5 was allowed and predicting no change gives 0.70. A change of insulator was 0.69 eV off for electrons, against 0.64, and 0.87 for holes, against 0.92. Without silica, both were about twice as far off as predicting no change. Against internal photoemission, the conduction edges of insulators other than silica lay 0.5 eV too low on silicon, on average, and 0.5 eV too high on germanium. Barriers for holes were 0.7 eV too high on average, and Al₂O₃'s and HfO₂'s on silicon 0.9 to 2.3 eV too high. Nine of the alloy channels weren't compared, SiGe among them. The channel's gap, which the barrier for electrons subtracts, is unchecked, as are the density, the permittivity and the bonds.", "properties": {}}, "caveats": ["The potential feels no long-range field, and it sets where the ions near the interface end up, and so the interface's dipole. Melting eight pairs again in r²SCAN moved their mean barriers by up to 0.7 eV, and the standard errors leave that out.", "A stack has a gap if r²SCAN gives it over 0.3 eV at its one k-point. The others are averaged in, and the mean is unsound if they are the majority.", "By our own rule, a cell is partly crystallised if its cations' strongest Bragg peak is over half a perfect crystal's. Glassy ones have 0.15 to 0.4 of it, and some lie between.", "The hybrid's gaps of these glasses can miss those of real films by about 2 eV either way. Silica's is 9.9 eV against a measured 8.9 (Afanas'ev and Stesmans, 2000)."], "this_stack": {"electron_barrier_ev": null, "hole_barrier_ev": null, "r2scan_gap_at_one_k_point_ev": 0.275}, "mean_of_all_stacks": {"electron_barrier_ev": null, "hole_barrier_ev": null, "percent_with_a_gap": 30.0}, "partly_crystallised": false, "strongest_bragg_peak_of_the_cations": 0.219, "mean_atom_of_the_channel_faces": {"bonds_to_insulator_anions": 2.312, "bonds_to_insulator_cations": 0.0, "bonds_along_the_face": 0.0, "share_with_under_four_bonds": 0.062}, "largest_force_left_ev_angstrom": 0.175, "quench_ps": 14.7, "structure_from_learned_potential": {"lattice_angstrom": [[11.361, 0.0, 0.0], [0.0, 11.361, 0.0], [0.0, 0.0, 33.84]], "sites_fractional": [["Ge", 0.9591, 0.9583, 0.4297], ["Ge", 0.2944, 0.2821, 0.4228], ["Ge", 0.0091, 0.4883, 0.4216], ["Ge", 0.2132, 0.7204, 0.4179], ["Ge", 0.5046, 0.003, 0.4176], ["Ge", 0.7742, 0.2894, 0.4014], ["Ge", 0.5257, 0.6023, 0.4373], ["Ge", 0.7611, 0.7414, 0.406], ["Ge", 0.1315, 0.3639, 0.3794], ["Ge", 0.3772, 0.1309, 0.3762], ["Ge", 0.1101, 0.8744, 0.3807], ["Ge", 0.3771, 0.6231, 0.381], ["Ge", 0.6026, 0.3996, 0.378], ["Ge", 0.8786, 0.111, 0.3802], ["Ge", 0.6246, 0.8733, 0.3744], ["Ge", 0.8904, 0.6076, 0.3733], ["Ge", 0.0012, 0.2439, 0.3374], ["Ge", 0.2454, 0.9985, 0.3387], ["Ge", 0.0014, 0.7492, 0.335], ["Ge", 0.2514, 0.495, 0.3376], ["Ge", 0.5048, 0.2529, 0.3351], ["Ge", 0.7496, 0.0015, 0.3352], ["Ge", 0.4949, 0.7482, 0.3359], ["Ge", 0.749, 0.4962, 0.3348], ["Ge", 0.125, 0.125, 0.2938], ["Ge", 0.375, 0.375, 0.2938], ["Ge", 0.125, 0.625, 0.2938], ["Ge", 0.375, 0.875, 0.2938], ["Ge", 0.625, 0.125, 0.2938], ["Ge", 0.875, 0.375, 0.2938], ["Ge", 0.625, 0.625, 0.2938], ["Ge", 0.875, 0.875, 0.2938], ["Ge", 0.0, 0.0, 0.2518], ["Ge", 0.25, 0.25, 0.2518], ["Ge", 0.0, 0.5, 0.2518], ["Ge", 0.25, 0.75, 0.2518], ["Ge", 0.5, 0.0, 0.2518], ["Ge", 0.75, 0.25, 0.2518], ["Ge", 0.5, 0.5, 0.2518], ["Ge", 0.75, 0.75, 0.2518], ["Ge", 0.125, 0.375, 0.2098], ["Ge", 0.375, 0.125, 0.2098], ["Ge", 0.125, 0.875, 0.2098], ["Ge", 0.375, 0.625, 0.2098], ["Ge", 0.625, 0.375, 0.2098], ["Ge", 0.875, 0.125, 0.2098], ["Ge", 0.625, 0.875, 0.2098], ["Ge", 0.875, 0.625, 0.2098], ["Ge", 0.0, 0.25, 0.1679], ["Ge", 0.25, 0.0, 0.1679], ["Ge", 0.0, 0.75, 0.1679], ["Ge", 0.25, 0.5, 0.1679], ["Ge", 0.5, 0.25, 0.1679], ["Ge", 0.75, 0.0, 0.1679], ["Ge", 0.5, 0.75, 0.1679], ["Ge", 0.75, 0.5, 0.1679], ["Ge", 0.125, 0.125, 0.1259], ["Ge", 0.375, 0.375, 0.1259], ["Ge", 0.125, 0.625, 0.1259], ["Ge", 0.375, 0.875, 0.1259], ["Ge", 0.625, 0.125, 0.1259], ["Ge", 0.875, 0.375, 0.1259], ["Ge", 0.625, 0.625, 0.1259], ["Ge", 0.875, 0.875, 0.1259], ["Ge", 0.0025, 0.9962, 0.0825], ["Ge", 0.2605, 0.2413, 0.0838], ["Ge", 0.0002, 0.5015, 0.0813], ["Ge", 0.2487, 0.7484, 0.0856], ["Ge", 0.5136, 0.9952, 0.0815], ["Ge", 0.7468, 0.2571, 0.0823], ["Ge", 0.5074, 0.4934, 0.0844], ["Ge", 0.7594, 0.75, 0.0809], ["Ge", 0.1361, 0.3685, 0.0453], ["Ge", 0.3901, 0.1235, 0.0387], ["Ge", 0.1311, 0.8674, 0.0412], ["Ge", 0.3757, 0.6218, 0.0479], ["Ge", 0.6084, 0.364, 0.0364], ["Ge", 0.8709, 0.1208, 0.0425], ["Ge", 0.6227, 0.8584, 0.0368], ["Ge", 0.8817, 0.627, 0.0334], ["Ge", 0.0098, 0.2449, 0.0057], ["Ge", 0.2939, 0.9591, 0.0044], ["Ge", 0.0436, 0.7433, 0.9874], ["Ge", 0.2794, 0.4761, 0.0062], ["Ge", 0.4173, 0.2466, 0.9762], ["Ge", 0.7405, 0.0042, 0.9973], ["Ge", 0.4771, 0.7297, 0.9966], ["Ge", 0.702, 0.5381, 0.0004], ["O", 0.0894, 0.3384, 0.6421], ["P", 0.3264, 0.5442, 0.8678], ["O", 0.4646, 0.6184, 0.5976], ["P", 0.4547, 0.9634, 0.8503], ["O", 0.2001, 0.1573, 0.7677], ["O", 0.1447, 0.1275, 0.6588], ["O", 0.6386, 0.1032, 0.971], ["O", 0.5666, 0.9278, 0.5815], ["O", 0.1124, 0.6297, 0.6359], ["P", 0.112, 0.0456, 0.5575], ["O", 0.9077, 0.1507, 0.8917], ["P", 0.7726, 0.3981, 0.6612], ["O", 0.1866, 0.4694, 0.5927], ["O", 0.3939, 0.8548, 0.5201], ["O", 0.7788, 0.4973, 0.9552], ["O", 0.4103, 0.8735, 0.9853], ["O", 0.3954, 0.0444, 0.6061], ["O", 0.9188, 0.3656, 0.9889], ["O", 0.537, 0.4763, 0.7718], ["P", 0.1444, 0.1337, 0.4736], ["O", 0.9255, 0.3783, 0.9137], ["P", 0.6526, 0.1992, 0.9393], ["O", 0.3658, 0.936, 0.765], ["O", 0.2659, 0.77, 0.4648], ["O", 0.7533, 0.2803, 0.9535], ["O", 0.8756, 0.3791, 0.4232], ["O", 0.5293, 0.8423, 0.8477], ["O", 0.5802, 0.0681, 0.5252], ["O", 0.1659, 0.0609, 0.5107], ["O", 0.4024, 0.3949, 0.9892], ["O", 0.5195, 0.9201, 0.6559], ["P", 0.6302, 0.3955, 0.7961], ["O", 0.0426, 0.6143, 0.5621], ["O", 0.384, 0.832, 0.6026], ["O", 0.5743, 0.2895, 0.8098], ["O", 0.5251, 0.2621, 0.6269], ["O", 0.2222, 0.5272, 0.9591], ["O", 0.8943, 0.9086, 0.8211], ["P", 0.3048, 0.8509, 0.7973], ["O", 0.3943, 0.6704, 0.9517], ["Ga", 0.8749, 0.0291, 0.5216], ["O", 0.2881, 0.2225, 0.9461], ["O", 0.3195, 0.6868, 0.652], ["O", 0.1341, 0.2908, 0.71], ["O", 0.9431, 0.2132, 0.6794], ["O", 0.9058, 0.5286, 0.7639], ["O", 0.3934, 0.7472, 0.803], ["O", 0.691, 0.4921, 0.8222], ["O", 0.5891, 0.9367, 0.7511], ["O", 0.4642, 0.1264, 0.7494], ["P", 0.7982, 0.184, 0.8678], ["P", 0.4902, 0.9997, 0.7672], ["O", 0.0084, 0.623, 0.9074], ["P", 0.2085, 0.3919, 0.6301], ["O", 0.7002, 0.5858, 0.7383], ["O", 0.0716, 0.8932, 0.8693], ["O", 0.4426, 0.6178, 0.8544], ["O", 0.622, 0.4764, 0.894], ["P", 0.6855, 0.5486, 0.8659], ["Ga", 0.0507, 0.1784, 0.8643], ["P", 0.5667, 0.601, 0.7525], ["P", 0.4176, 0.2038, 0.7147], ["O", 0.8462, 0.0506, 0.7651], ["O", 0.5965, 0.2729, 0.4958], ["O", 0.6334, 0.438, 0.663], ["O", 0.266, 0.1935, 0.4658], ["O", 0.2782, 0.4284, 0.4507], ["P", 0.5909, 0.3019, 0.6608], ["P", 0.4987, 0.3534, 0.4777], ["O", 0.1186, 0.9206, 0.5673], ["O", 0.1765, 0.6453, 0.7092], ["O", 0.9974, 0.5121, 0.8393], ["P", 0.283, 0.4444, 0.4968], ["O", 0.9955, 0.1068, 0.8188], ["P", 0.0371, 0.3613, 0.5075], ["P", 0.5144, 0.7123, 0.8307], ["O", 0.5832, 0.6836, 0.7903], ["O", 0.6754, 0.6338, 0.4323], ["O", 0.5312, 0.2775, 0.7029], ["O", 0.7717, 0.1441, 0.4951], ["O", 0.5011, 0.0349, 0.8132], ["Ga", 0.2794, 0.1365, 0.627], ["O", 0.7304, 0.3795, 0.7631], ["O", 0.3029, 0.5644, 0.5095], ["P", 0.0686, 0.2269, 0.6744], ["P", 0.9533, 0.6002, 0.869], ["O", 0.5496, 0.4762, 0.4717], ["O", 0.9448, 0.719, 0.843], ["O", 0.5321, 0.2593, 0.9384], ["P", 0.8834, 0.0437, 0.8059], ["O", 0.2593, 0.6424, 0.8958], ["O", 0.4855, 0.6383, 0.7223], ["O", 0.3976, 0.3589, 0.5083], ["P", 0.4693, 0.9374, 0.617], ["O", 0.1837, 0.7405, 0.9583], ["O", 0.8159, 0.5749, 0.8755], ["O", 0.5994, 0.0936, 0.4513], ["O", 0.4665, 0.0215, 0.888], ["P", 0.2124, 0.6165, 0.6698], ["O", 0.8402, 0.849, 0.432], ["P", 0.3882, 0.8171, 0.4792], ["O", 0.2517, 0.6778, 0.5816], ["P", 0.8576, 0.8526, 0.9386], ["O", 0.4596, 0.2969, 0.4389], ["O", 0.3611, 0.4414, 0.8903], ["O", 0.6858, 0.1541, 0.8979], ["O", 0.0767, 0.1778, 0.9632], ["O", 0.3006, 0.3023, 0.6225], ["O", 0.3262, 0.9259, 0.8376], ["O", 0.0509, 0.2344, 0.4792], ["O", 0.7535, 0.9428, 0.5436], ["P", 0.8008, 0.4881, 0.7444], ["O", 0.1705, 0.3872, 0.7725], ["Ga", 0.1291, 0.4277, 0.8243], ["O", 0.6973, 0.1164, 0.5883], ["O", 0.1353, 0.3031, 0.8544], ["O", 0.1145, 0.0692, 0.4357], ["O", 0.1575, 0.1074, 0.899], ["P", 0.6588, 0.0164, 0.565], ["O", 0.1849, 0.8217, 0.7882], ["O", 0.2496, 0.5382, 0.8314], ["O", 0.8416, 0.4318, 0.6272], ["O", 0.8273, 0.4421, 0.7013], ["O", 0.1829, 0.372, 0.5165], ["O", 0.9566, 0.9763, 0.4801], ["O", 0.1023, 0.6202, 0.4284], ["O", 0.7831, 0.7592, 0.955], ["O", 0.6368, 0.6758, 0.8559], ["P", 0.2663, 0.6456, 0.9418], ["O", 0.7775, 0.083, 0.8366], ["O", 0.2269, 0.0127, 0.9595], ["O", 0.8582, 0.8602, 0.892], ["O", 0.4091, 0.923, 0.4483], ["P", 0.9572, 0.85, 0.8573], ["O", 0.5947, 0.6334, 0.9816], ["O", 0.2519, 0.4803, 0.6629], ["P", 0.1881, 0.1303, 0.941], ["P", 0.1373, 0.6045, 0.5901], ["O", 0.1854, 0.136, 0.5798], ["O", 0.02, 0.4559, 0.4743], ["P", 0.202, 0.2751, 0.7509], ["O", 0.3668, 0.1376, 0.6815], ["O", 0.7263, 0.2638, 0.6662], ["P", 0.3692, 0.6974, 0.6073], ["O", 0.3388, 0.3004, 0.7337], ["O", 0.7912, 0.3016, 0.8509], ["O", 0.8162, 0.9791, 0.9513], ["P", 0.6401, 0.1378, 0.492], ["P", 0.8531, 0.3866, 0.9487], ["O", 0.9856, 0.0988, 0.5522], ["O", 0.9881, 0.8492, 0.9529], ["O", 0.4853, 0.724, 0.4676]]}, "structure_after_r2scan": {"lattice_angstrom": [[11.361, 0.0, 0.0], [0.0, 11.361, 0.0], [0.0, 0.0, 33.84]], "sites_fractional": [["Ge", 0.9538, 0.97, 0.4325], ["Ge", 0.2823, 0.2886, 0.4233], ["Ge", 0.0019, 0.496, 0.4225], ["Ge", 0.2067, 0.7282, 0.4192], ["Ge", 0.4968, 0.0077, 0.4154], ["Ge", 0.7666, 0.2981, 0.4034], ["Ge", 0.5188, 0.6227, 0.4413], ["Ge", 0.757, 0.7504, 0.4092], ["Ge", 0.126, 0.373, 0.3792], ["Ge", 0.37, 0.136, 0.3762], ["Ge", 0.1045, 0.8816, 0.3812], ["Ge", 0.3762, 0.6316, 0.3827], ["Ge", 0.5976, 0.4039, 0.3773], ["Ge", 0.8735, 0.1179, 0.3819], ["Ge", 0.6253, 0.8811, 0.3745], ["Ge", 0.881, 0.6149, 0.3742], ["Ge", 0.0, 0.2449, 0.3381], ["Ge", 0.2433, 0.9986, 0.3386], ["Ge", 0.0003, 0.7504, 0.3357], ["Ge", 0.2527, 0.4989, 0.3382], ["Ge", 0.5033, 0.2535, 0.3354], ["Ge", 0.7526, 0.0054, 0.3353], ["Ge", 0.4966, 0.7512, 0.3366], ["Ge", 0.748, 0.4963, 0.3351], ["Ge", 0.125, 0.125, 0.2938], ["Ge", 0.375, 0.375, 0.2938], ["Ge", 0.125, 0.625, 0.2938], ["Ge", 0.375, 0.875, 0.2938], ["Ge", 0.625, 0.125, 0.2938], ["Ge", 0.875, 0.375, 0.2938], ["Ge", 0.625, 0.625, 0.2938], ["Ge", 0.875, 0.875, 0.2938], ["Ge", 0.0, 0.0, 0.2518], ["Ge", 0.25, 0.25, 0.2518], ["Ge", 0.0, 0.5, 0.2518], ["Ge", 0.25, 0.75, 0.2518], ["Ge", 0.5, 0.0, 0.2518], ["Ge", 0.75, 0.25, 0.2518], ["Ge", 0.5, 0.5, 0.2518], ["Ge", 0.75, 0.75, 0.2518], ["Ge", 0.125, 0.375, 0.2098], ["Ge", 0.375, 0.125, 0.2098], ["Ge", 0.125, 0.875, 0.2098], ["Ge", 0.375, 0.625, 0.2098], ["Ge", 0.625, 0.375, 0.2098], ["Ge", 0.875, 0.125, 0.2098], ["Ge", 0.625, 0.875, 0.2098], ["Ge", 0.875, 0.625, 0.2098], ["Ge", 0.0, 0.25, 0.1679], ["Ge", 0.25, 0.0, 0.1679], ["Ge", 0.0, 0.75, 0.1679], ["Ge", 0.25, 0.5, 0.1679], ["Ge", 0.5, 0.25, 0.1679], ["Ge", 0.75, 0.0, 0.1679], ["Ge", 0.5, 0.75, 0.1679], ["Ge", 0.75, 0.5, 0.1679], ["Ge", 0.125, 0.125, 0.1259], ["Ge", 0.375, 0.375, 0.1259], ["Ge", 0.125, 0.625, 0.1259], ["Ge", 0.375, 0.875, 0.1259], ["Ge", 0.625, 0.125, 0.1259], ["Ge", 0.875, 0.375, 0.1259], ["Ge", 0.625, 0.625, 0.1259], ["Ge", 0.875, 0.875, 0.1259], ["Ge", 0.9983, 0.9995, 0.0837], ["Ge", 0.2555, 0.2436, 0.0847], ["Ge", 0.994, 0.5039, 0.0824], ["Ge", 0.2448, 0.7516, 0.0867], ["Ge", 0.5094, 0.9966, 0.082], ["Ge", 0.7436, 0.2585, 0.083], ["Ge", 0.5054, 0.4935, 0.0848], ["Ge", 0.7579, 0.7504, 0.0813], ["Ge", 0.1238, 0.3665, 0.0467], ["Ge", 0.3808, 0.1238, 0.0397], ["Ge", 0.1248, 0.8707, 0.043], ["Ge", 0.3677, 0.6198, 0.0498], ["Ge", 0.6011, 0.3593, 0.0374], ["Ge", 0.8626, 0.1191, 0.0434], ["Ge", 0.6147, 0.8541, 0.0384], ["Ge", 0.8723, 0.6218, 0.0335], ["Ge", 0.9975, 0.2427, 0.0076], ["Ge", 0.2845, 0.9594, 0.0058], ["Ge", 0.0309, 0.7459, 0.993], ["Ge", 0.2658, 0.4754, 0.0096], ["Ge", 0.3977, 0.2465, 0.9789], ["Ge", 0.728, 0.0007, 0.0011], ["Ge", 0.468, 0.7258, 0.999], ["Ge", 0.6921, 0.5325, 0.0018], ["O", 0.0532, 0.3778, 0.6426], ["P", 0.2938, 0.5374, 0.8723], ["O", 0.4297, 0.6255, 0.6095], ["P", 0.4167, 0.9584, 0.8521], ["O", 0.1401, 0.1624, 0.7627], ["O", 0.0982, 0.1621, 0.6554], ["O", 0.6218, 0.0999, 0.9771], ["O", 0.545, 0.9723, 0.5871], ["O", 0.0795, 0.6681, 0.6331], ["P", 0.0903, 0.0774, 0.5605], ["O", 0.8798, 0.1379, 0.8926], ["P", 0.7287, 0.3905, 0.6615], ["O", 0.1584, 0.5016, 0.5936], ["O", 0.3823, 0.8991, 0.5143], ["O", 0.7632, 0.4896, 0.9559], ["O", 0.4029, 0.8727, 0.9896], ["O", 0.3471, 0.058, 0.6064], ["O", 0.9068, 0.3603, 0.9885], ["O", 0.4857, 0.4737, 0.7752], ["P", 0.1332, 0.1435, 0.4751], ["O", 0.9038, 0.3651, 0.9134], ["P", 0.6337, 0.1909, 0.9435], ["O", 0.3089, 0.928, 0.7694], ["O", 0.2526, 0.7777, 0.4673], ["O", 0.7356, 0.2726, 0.9561], ["O", 0.8677, 0.39, 0.4241], ["O", 0.4897, 0.8364, 0.8505], ["O", 0.5609, 0.0944, 0.5274], ["O", 0.1485, 0.0791, 0.5141], ["O", 0.3861, 0.3953, 0.9909], ["O", 0.4813, 0.9618, 0.6597], ["P", 0.5835, 0.3925, 0.7967], ["O", 0.0265, 0.6511, 0.5585], ["O", 0.3827, 0.8472, 0.6029], ["O", 0.5327, 0.2838, 0.8104], ["O", 0.4823, 0.2393, 0.631], ["O", 0.2015, 0.5294, 0.9641], ["O", 0.8519, 0.8925, 0.828], ["P", 0.2572, 0.8423, 0.8033], ["O", 0.3761, 0.6695, 0.9548], ["Ga", 0.8543, 0.0464, 0.5232], ["O", 0.2662, 0.2208, 0.9501], ["O", 0.2799, 0.7305, 0.6545], ["O", 0.1076, 0.3187, 0.7083], ["O", 0.9069, 0.2549, 0.6818], ["O", 0.8433, 0.5416, 0.7646], ["O", 0.3487, 0.7407, 0.8078], ["O", 0.6472, 0.4844, 0.8238], ["O", 0.5299, 0.9159, 0.7516], ["O", 0.4123, 0.1105, 0.7489], ["P", 0.7673, 0.1723, 0.8704], ["P", 0.4364, 0.9858, 0.768], ["O", 0.9719, 0.6046, 0.911], ["P", 0.1758, 0.4286, 0.6323], ["O", 0.6365, 0.583, 0.7357], ["O", 0.0327, 0.9017, 0.8746], ["O", 0.4089, 0.608, 0.857], ["O", 0.5945, 0.4782, 0.8973], ["P", 0.6514, 0.546, 0.8666], ["Ga", 0.0225, 0.1569, 0.8646], ["P", 0.509, 0.5981, 0.7544], ["P", 0.3724, 0.2, 0.7168], ["O", 0.803, 0.0204, 0.7687], ["O", 0.5851, 0.288, 0.493], ["O", 0.586, 0.4246, 0.6621], ["O", 0.2559, 0.1985, 0.4664], ["O", 0.2596, 0.4361, 0.4527], ["P", 0.5495, 0.2882, 0.6632], ["P", 0.4844, 0.3684, 0.4768], ["O", 0.1021, 0.9578, 0.5756], ["O", 0.1246, 0.6878, 0.7079], ["O", 0.9644, 0.4986, 0.8418], ["P", 0.2675, 0.4522, 0.4983], ["O", 0.9582, 0.0865, 0.8197], ["P", 0.0246, 0.3683, 0.5072], ["P", 0.4749, 0.7068, 0.8331], ["O", 0.5378, 0.6787, 0.7919], ["O", 0.6694, 0.655, 0.4392], ["O", 0.4907, 0.2668, 0.7059], ["O", 0.7525, 0.1524, 0.4928], ["O", 0.4565, 0.0255, 0.8133], ["Ga", 0.2441, 0.1664, 0.6279], ["O", 0.6792, 0.3815, 0.7622], ["O", 0.2842, 0.5706, 0.5131], ["P", 0.0314, 0.2638, 0.6731], ["P", 0.9233, 0.5887, 0.8712], ["O", 0.5363, 0.4905, 0.4724], ["O", 0.9351, 0.7104, 0.8472], ["O", 0.5134, 0.2511, 0.9419], ["P", 0.844, 0.024, 0.809], ["O", 0.2334, 0.641, 0.9], ["O", 0.4184, 0.6353, 0.7274], ["O", 0.3856, 0.3687, 0.5084], ["P", 0.4389, 0.9688, 0.6193], ["O", 0.1673, 0.7416, 0.9627], ["O", 0.7834, 0.5749, 0.8726], ["O", 0.5721, 0.0995, 0.4534], ["O", 0.4344, 0.0203, 0.8888], ["P", 0.1703, 0.6578, 0.6697], ["O", 0.8495, 0.8477, 0.4343], ["P", 0.3755, 0.8316, 0.478], ["O", 0.2341, 0.7072, 0.5828], ["P", 0.8381, 0.8412, 0.9446], ["O", 0.4437, 0.3138, 0.438], ["O", 0.3283, 0.437, 0.896], ["O", 0.6625, 0.1378, 0.903], ["O", 0.0614, 0.1585, 0.9683], ["O", 0.2682, 0.3367, 0.6288], ["O", 0.2861, 0.9196, 0.8426], ["O", 0.0406, 0.2462, 0.4771], ["O", 0.732, 0.9711, 0.549], ["P", 0.7443, 0.494, 0.7434], ["O", 0.1335, 0.3909, 0.7747], ["Ga", 0.0961, 0.4152, 0.8276], ["O", 0.6819, 0.1577, 0.5879], ["O", 0.1057, 0.2814, 0.8526], ["O", 0.1048, 0.0693, 0.439], ["O", 0.1363, 0.1043, 0.9017], ["P", 0.6391, 0.0531, 0.5679], ["O", 0.1356, 0.8119, 0.7979], ["O", 0.2126, 0.5285, 0.8373], ["O", 0.7945, 0.4239, 0.627], ["O", 0.7755, 0.4486, 0.7009], ["O", 0.1685, 0.3774, 0.5184], ["O", 0.9399, 0.9926, 0.4829], ["O", 0.0943, 0.6284, 0.4275], ["O", 0.7706, 0.7506, 0.966], ["O", 0.6007, 0.6725, 0.8568], ["P", 0.248, 0.6456, 0.9458], ["O", 0.7414, 0.0734, 0.839], ["O", 0.2207, 0.0059, 0.9594], ["O", 0.8316, 0.8313, 0.8984], ["O", 0.399, 0.907, 0.4385], ["P", 0.9269, 0.8402, 0.8622], ["O", 0.5782, 0.6212, 0.9837], ["O", 0.2124, 0.5217, 0.6646], ["P", 0.172, 0.1232, 0.9433], ["P", 0.1156, 0.6383, 0.5884], ["O", 0.1585, 0.1781, 0.5795], ["O", 0.0119, 0.4673, 0.4753], ["P", 0.1602, 0.2832, 0.7503], ["O", 0.3125, 0.1465, 0.6828], ["O", 0.6853, 0.2554, 0.6696], ["P", 0.3452, 0.7204, 0.6122], ["O", 0.303, 0.2981, 0.7388], ["O", 0.7516, 0.2912, 0.8555], ["O", 0.7915, 0.968, 0.9535], ["P", 0.6207, 0.1512, 0.4916], ["P", 0.8356, 0.3779, 0.9491], ["O", 0.9632, 0.1236, 0.5525], ["O", 0.9692, 0.8472, 0.9581], ["O", 0.4695, 0.7295, 0.4761]]}, "definitions": "The barrier for holes is the channel's valence edge less the insulator's, and that for electrons is the insulator's conduction edge less the channel's. By our own rule, the glass's valence edge passes over one filled level for every 20 anions, which in oxides usually puts it 0.2 to 0.7 eV under the highest, and with nitrogen can put it further. Its conduction edge passes over up to as many empty levels that are spread over fewer than ten atoms.", "notes_on_the_results": {"why_null": "Most of this design's stacks have no gap, so charge can cross their interfaces and pin the line-up. The mean barriers are left null, as are those of each stack with no gap."}, "run_times": ["r²SCAN and HSE06 on the channel's crystal in our DFT code (8 atoms): 44 s on 16 vCPUs (Intel Xeon).", "melt, quench and vibrations of the glass with PET-MAD, 6 runs (109 atoms): 1,324 to 4,031 s each on 4 vCPUs (AMD EPYC, Intel Xeon).", "r²SCAN relaxation of the glass in our DFT code, 6 runs (109 atoms): 533 to 1,363 s each on 16 vCPUs (AMD EPYC, Intel Xeon).", "levels of the glass in our DFT code, once with HSE06 and twice with dielectric-dependent PBE0, 6 runs (109 atoms): 267 to 585 s each on 16 vCPUs (AMD EPYC, Intel Xeon).", "melt and quench of the insulator on the channel with PET-MAD, 10 runs (240 atoms): 1,392 to 3,915 s each on 16 vCPUs (AMD EPYC).", "r²SCAN relaxation of the stack in our DFT code, 10 runs (240 atoms): 289 to 1,195 s each on 16 vCPUs (AMD EPYC, Intel Xeon)."]}